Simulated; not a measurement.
{"formula": "CaO2", "space_group": "Pna2_1", "property": "effective masses", "method": {"name": "r²SCAN without spin–orbit coupling or phonons, as the bare bands' conductivity masses, averaged over each edge's carriers at 300 K", "program": "The DFT code and BoltzTraP2 26.3.1", "known_error": "We have no test on bands as narrow as its holes', whose masses depend strongly on the functional, and whose real carriers often hop as small polarons, while in our tests the electrons' masses of 12 semiconductors were 8% off HSE06's."}, "notes": ["A carrier's mass is the harmonic mean over directions.", "The distance to the next band is the least at one k-point, among the states within 0.1 eV of the edge.", "Coordinates of k are in the reciprocal axes of the conventional cell.", "The remaining notes are on the crystal's structure and ground state.", "The gap in r²SCAN is typically 20 to 30% too narrow, by our tests."], "values": {"electron_mass_mₑ": 2.5, "electron_masses_by_direction_mₑ": {"along c": 1.1, "along a": 5.6, "along b": 7.7}, "electron_density_of_states_mass_mₑ": 8.3, "effective_density_of_conduction_states_at_300_K_per_cm3": 6e+20, "conduction_bottom_at": "near k = (0.5, 0.29, 0.37)", "distance_to_the_next_conduction_band_eV": 0.0, "hole_mass_mₑ": 5.0, "hole_masses_by_direction_mₑ": {"along c": 2.6, "along b": 7.1, "along a": 13}, "hole_density_of_states_mass_mₑ": 12, "effective_density_of_valence_states_at_300_K_per_cm3": 9.8e+20, "valence_top_at": "near k = (0.5, 0.42, 0.4)", "distance_to_the_next_valence_band_eV": 0.0}, "structure": {"cell": {"a": 7.035, "b": 3.581, "c": 5.908}, "sites": [["Ca", "4a", 0.1264, 0.1534, 0], ["O", "4a", 0.081, 0.3492, 0.3933], ["O", "4a", 0.1653, 0.1592, 0.5946]], "relaxed_in": "r²SCAN", "starting_structure": "a calculated one from the Open Quantum Materials Database"}, "ground_state": {"method": "r²SCAN", "program": "dft", "energy_above_hull_meV_per_atom": 0, "magnetic_order": "none"}, "run_times": {"this_property": ["r²SCAN single point with band energies, 2 runs (12 atoms, 60 k-points): 6 s (bands at 2 k-points) and 15 s (bands at 69 k-points) on 4 vCPUs (AMD EPYC).", "r²SCAN single point with band energies, 5 runs (12 atoms, 60 k-points): from 9 s (bands at 267 k-points) to 13 s (bands at 320 k-points) on 16 vCPUs (AMD EPYC), summing to 52 s.", "BoltzTraP2, band interpolation and Boltzmann transport (12 atoms, 10 bands, 804 irreducible k-points): 29 s on 4 vCPUs (Intel Xeon).", "Together these used 17 vCPU-minutes."]}}